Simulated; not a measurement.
{"formula": "Ba2Cu2CoO2S2", "space_group": "I4/mmm", "property": "refractive index and optical absorption", "method": {"name": "r²SCAN by independent particles, moved to HSE06's gap, without excitons, local fields, phonons or spin–orbit coupling", "program": "dft", "known_error": "We have no test on magnets, and in our tests on 54 other crystals with direct gaps over 1.2 eV, it missed the refractive index measured below the gap by 3% on average."}, "notes": ["The onsets share the error of HSE06's gap. In our tests on 44 magnetic insulators of 3d metals, HSE06 missed the measured gap, mostly an edge of absorption, by 0.7 eV on average, and was usually too wide.", "The remaining notes are on the crystal's structure and ground state.", "r²SCAN can choose the wrong magnetic order, or give one to a crystal that really has none.", "r²SCAN puts the magnetic metals Cr, Fe and Co too low in energy beside many of their compounds, so this crystal's energy above the hull may be too high."], "caution": "Some of these results are doubtful; see the notes after them.", "structure": {"cell": {"a": 4.006, "c": 19.366}, "sites": [["Ba", "4e", 0, 0, 0.4036], ["Cu", "4d", 0, 0.5, 0.25], ["Co", "2a", 0, 0, 0], ["O", "4c", 0, 0.5, 0], ["S", "4e", 0, 0, 0.1812]], "relaxed_in": "r²SCAN", "starting_structure": "a calculated one from the Materials Project"}, "values": {"refractive_index_at_long_wavelengths": 2.41, "electronic_permittivity": 5.81, "refractive_index_at_589_nm": 2.56, "birefringence_at_long_wavelengths": 0.022, "birefringence_at_589_nm": 0.017, "abbe_number": null, "onset_of_direct_absorption_at_1_per_μm_eV": 2.44, "onset_above_band_gap_eV": 0.08, "onset_of_direct_absorption_at_10_per_μm_eV": 3.01, "direct_absorption_at_589_nm_per_μm": 0, "efficiency_of_an_ideal_solar_cell_0.5_μm_thick_by_direct_absorption_percent": 10.6}, "ground_state": {"method": "r²SCAN", "program": "dft", "energy_above_hull_meV_per_atom": 90, "magnetic_order": "antiferromagnetic"}, "notes_on_the_results": {"notes": ["Every transition is moved up by 1.43 eV, which makes the least direct gap 2.36 eV, as in HSE06. That is also its band gap.", "The transition across r²SCAN's least direct gap is weak: its Kane energy 2|p|²/m is 0.07 eV, as a mean over polarisations (0.11 across c and 0.00 along c). The first transition at that point whose mean Kane energy is 1 eV or more lies 1.05 eV higher.", "Some polarisation reaches 1 per μm at 2.39 eV, and each has done so by 2.65 eV. But they don't all reach it at once until 2.90 eV. By axis, it is first reached at 2.40 eV across c and 2.64 eV along c.", "Up to 9 eV, the mean ε₂, smoothed, has peaks of 1.8 at 3.1 eV, 6.5 at 4.5 eV, 6.3 at 6.6 eV and 7.4 at 8.6 eV.", "The mean index rises by 0.1296 from 656 to 486 nm, for an Abbe number of 12.0, which doesn't count, since the crystal absorbs at or near those wavelengths.", "Sunlight (AM1.5G) offers 8.1 mA/cm² above the band gap of 2.36 eV, of which a film 500 nm thick on a mirror, with no reflection at its front, absorbs 5.6. With only the radiative loss of a perfect absorber with that gap, a film's efficiency would be 10.6%. That is as uncertain as the absorption near the edge.", "The shift exceeds the gap that it corrects, so the strength of the absorption near the edge is uncertain. Where that absorption is strong, the index is uncertain too, even at long wavelengths. In a magnet one shift for all transitions is crude, and those within an ion's own shell, which colour many such crystals, are missing. Its magnetic order, with its orbitals, has less symmetry than the given structure, and so adds to any difference between polarisations. Domains, or warmth, would average that part out.", "The order of its spins splits polarisations that the given structure makes alike, so the spread of the onsets is unsure, and the birefringence may owe something to that order.", "The remaining notes are on the crystal's structure and ground state.", "In its magnetic order, a distortion strains the crystal by up to 0.9%, which is averaged out in the structure that is given.", "Without a U, the gap in r²SCAN of a compound with moments on an open d shell can be several times too narrow."]}, "run_times": {"this_property": ["HSE06 single point with band energies (18 atoms, 24 k-points, bands at 2 k-points, spin-polarised): 65 s on 16 vCPUs (AMD EPYC).", "r²SCAN single point with independent-particle optics, 2 runs (18 atoms, 128 k-points, spin-polarised): 43 s (1 k-point for the optics, 55 empty bands) and 17 min (93 empty bands) on 16 vCPUs (AMD EPYC).", "Together these used 5.1 vCPU-hours."]}}